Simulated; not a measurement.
{"material": "amorphous Zr₅₈N₃₄Pd₈", "nominal_atomic_percent": {"N": 34.0, "Pd": 8.0, "Zr": 58.0}, "how_its_cells_were_made": "The learned potential PET-MAD-S 1.6 cooled 6 melts of about 100 atoms (starting temperature 3600 to 3900 K) at 83 to 770 K/ps, with its pressure corrected to DFT's, to 45% of their starting temperature, and then to 300 K in a few ps. VASP, in r²SCAN at one k-point, without spin, then relaxed each glass's atoms and volume at 0 K. Springs keep nitrogen atoms from pairing while a cell is hot, so a real melt might lose that nitrogen as gas. So fast a quench leaves more disorder than a real glass has, and the composition may really crystallise or unmix.", "cell": "Number 2 of 6. One cell's values scatter about the glass's.", "atoms_in_the_cell": {"N": 34, "Pd": 8, "Zr": 58}, "structure": {"method": "A learned potential's quench, relaxed in r²SCAN by VASP.", "cubic_cell_side_angstrom": 11.661, "positions_angstrom": {"N": [[1.86, 1.65, 10.83], [10.04, 4.53, 10.59], [4.82, 1.68, 6.04], [9.81, 1.7, 7.26], [7.88, 3.67, 8.94], [1.5, 10.37, 5.16], [7.21, 1.42, 10.62], [7.32, 10.25, 4.93], [2.65, 5.12, 2.6], [4.38, 6.23, 0.89], [10.51, 1.32, 11.34], [6.92, 4.04, 0.37], [0.6, 0.51, 2.23], [1.55, 8.2, 3.27], [9.78, 0.72, 3.97], [10.38, 9.51, 6.11], [8.96, 7.41, 9.81], [8.26, 10.14, 2.0], [5.22, 9.51, 10.49], [10.5, 9.78, 0.41], [4.94, 4.5, 5.98], [0.41, 10.61, 9.59], [5.77, 4.79, 3.22], [11.55, 8.17, 8.48], [0.56, 6.91, 11.22], [6.89, 7.57, 0.22], [8.33, 1.72, 1.53], [1.81, 1.9, 5.3], [10.11, 5.94, 7.62], [4.66, 9.96, 6.09], [8.26, 4.33, 6.31], [4.58, 7.49, 3.93], [8.09, 7.23, 5.96], [4.53, 2.58, 11.55]], "Pd": [[9.1, 6.27, 2.76], [8.07, 10.5, 8.33], [0.66, 4.25, 5.63], [10.75, 3.98, 3.45], [4.61, 0.24, 2.88], [1.38, 4.37, 8.36], [3.03, 7.5, 7.93], [4.56, 1.31, 8.24]], "Zr": [[8.33, 8.59, 4.12], [3.21, 3.2, 9.93], [9.87, 3.8, 8.11], [5.68, 0.0, 10.22], [7.93, 1.42, 8.53], [4.8, 7.27, 10.85], [3.24, 3.15, 6.39], [1.0, 6.09, 3.48], [6.1, 3.53, 10.15], [6.38, 3.27, 7.03], [10.47, 1.82, 1.96], [4.75, 5.63, 7.9], [6.8, 5.56, 5.09], [5.33, 9.56, 3.94], [11.51, 8.87, 4.49], [0.32, 0.55, 4.48], [3.33, 7.71, 2.13], [6.22, 0.03, 6.19], [7.76, 0.21, 3.25], [10.55, 0.58, 9.13], [0.37, 11.39, 0.09], [9.76, 5.66, 5.44], [7.16, 8.64, 9.78], [0.43, 1.87, 7.13], [4.26, 9.73, 8.36], [0.21, 2.95, 10.53], [9.44, 11.34, 6.01], [8.85, 2.81, 11.14], [1.96, 10.48, 2.82], [0.56, 10.07, 7.24], [10.28, 9.38, 9.97], [4.53, 4.22, 1.49], [2.01, 3.03, 3.35], [6.16, 6.8, 2.19], [2.85, 8.55, 5.24], [2.09, 5.67, 0.28], [9.03, 2.52, 5.3], [10.36, 10.6, 2.5], [9.59, 8.12, 7.36], [3.88, 5.51, 4.41], [6.2, 1.63, 0.96], [8.91, 8.33, 0.88], [6.39, 8.47, 6.64], [3.04, 1.36, 0.83], [10.86, 6.34, 9.73], [8.71, 11.53, 0.07], [0.37, 8.23, 1.27], [3.18, 0.06, 5.71], [5.39, 2.63, 4.12], [7.82, 5.89, 8.01], [8.03, 5.78, 11.18], [10.79, 5.18, 0.94], [2.17, 0.2, 9.28], [0.71, 6.6, 6.96], [7.78, 3.84, 2.34], [1.51, 8.55, 9.93], [6.31, 9.73, 1.01], [3.49, 10.04, 0.07]]}}, "density": {"method": "The volume that VASP's r²SCAN gave after the learned potential's quench.", "known_error": "Against 31 measured amorphous metals it was 3% high on average, and its root-mean-square error in a change was 9%.", "g_per_cm3": 6.93}, "resistivity": {"method": "Calculated by the Kubo–Greenwood formula, in r²SCAN without spin, by our plane-wave PAW DFT code, at 500 eV on a shifted 3×3×3 mesh. The formula's delta function is broadened to a half-width of 0.1 eV at 1/e of its height. The conductivity is averaged over the axes. The structure is VASP's relaxed one, with no thermal motion, so the temperature enters only by the Fermi function. Spin–orbit coupling, localisation beyond the cell, and a real sample's impurities, voids and surfaces are left out.", "known_error": "It narrowly missed our bar on 93 measured amorphous metals with under 40% of Mn, Fe and Co. It was about 10% low on average, and the root-mean-square error of the logarithm was 26% (32% among films), against 53% for one constant. By a split made afterwards, the 71 that are based on transition metals give 21% against 28%, with 83% of clearly different pairs in the right order, where our bar is 85%. All ten that measure over 300 µΩ cm came out at 0.4 to 0.7 of that. Only one of the 93 held nitrogen, and none was a boride or phosphide of an early transition metal.", "cautions": ["Some of these results are doubtful; see the notes after them."], "at_300_k_microohm_cm": 279.0, "at_other_broadenings_microohm_cm": {"0.05 eV": 314.0, "0.2 eV": 255.0, "0.4 eV": 232.0}, "notes_on_the_results": {"cautions": ["In this cell, the program found no broadening at which the conductivity is level at 300 K.", "The ten checked alloys that were calculated at over 200 µΩ cm came out at 0.5 to 1.4 of their measured values, and mostly too low."]}}, "density_of_states": {"method": "Our sums over the same levels, in r²SCAN without spin, by our plane-wave PAW DFT code, each broadened by exp(−x²/s²) with s = 0.15 eV, and counting both spins.", "known_error": "It wasn't checked against measurements. A measured Sommerfeld coefficient is larger than the bare one, by the electrons' coupling to vibrations and spins.", "at_the_fermi_level_per_ev_and_atom": 0.47}, "run_times": ["r²SCAN ground state and Kubo–Greenwood sums in our DFT code (100 atoms): 227 s on 16 vCPUs (AMD EPYC)."]}